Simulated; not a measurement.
{"series": "Ions by the loss of X from Sc(OH)X2, in the gas", "what_changes": "the ligand X", "about": "These values are gathered from the members' own records, and the series may have further members that aren't given here. A pair of members is compared in the methods that have both. The methods disagree on it if two put it in opposite orders, each by more than any stated margin, and it's otherwise too close to tell if one is within that margin. Signs are counted likewise. A percentage is null where the mean size is within the margin. Agreement between methods doesn't show that they're right.", "quantities": [{"quantity": "the threshold at 0 K of dissociative attachment, with the electron on what is lost, in eV", "methods_and_checks": ["A threshold is the least energy that an electron has to bring for the parts at rest, with no barrier or resonance calculated, and a negative one means that the step gives out energy. Single points in PySCF, in a triple-zeta basis with diffuse functions (quadruple zeta for CCSD(T)), on ωB97X-D3(BJ) structures, with a shared spin–orbit shift and, unless the value is vertical, zero-point energy. A member may never have been made. Each ion has the lowest form that any start reached. Other isomers weren't searched for, and may lie lower. Thresholds of attachment aren't checked against measurements."], "members": [{"member": "e⁻ + ScH2(OH) → ScH(OH) + H⁻ (X = H)", "ωB97M-V": 2.33, "PBE0-D3(BJ)": 2.33, "r²SCAN-D4": 2.28, "B2GP-PLYP-D3(BJ)": 2.51, "CCSD(T)": 2.46}, {"member": "e⁻ + ScMe2(OH) → ScMe(OH) + CH3⁻ (X = Me)", "ωB97M-V": 2.91, "PBE0-D3(BJ)": 2.89, "r²SCAN-D4": 2.83, "B2GP-PLYP-D3(BJ)": 2.95, "CCSD(T)": 2.98}, {"member": "e⁻ + ScEt2(OH) → ScEt(OH) + C2H5⁻ (X = Et)", "note": "ScEt2(OH) has 2 further Sc–C contacts at a bonding distance (2.58 Å) and 2 further Sc–H contacts at a bonding distance (2.21 Å).", "ωB97M-V": 3.08, "PBE0-D3(BJ)": 3.08, "r²SCAN-D4": 3.07, "B2GP-PLYP-D3(BJ)": 3.12, "CCSD(T)": 3.16}, {"member": "e⁻ + ScI2(OH) → ScI(OH) + I⁻ (X = I)", "ωB97M-V": 0.69, "PBE0-D3(BJ)": 0.79, "r²SCAN-D4": 0.82, "B2GP-PLYP-D3(BJ)": 0.95, "CCSD(T)": 0.87}, {"member": "e⁻ + Sc(NMe2)2(OH) → Sc(NMe2)(OH) + NMe2⁻ (X = NMe2, dimethylamido)", "ωB97M-V": 3.26, "PBE0-D3(BJ)": 3.17, "r²SCAN-D4": 3.11, "B2GP-PLYP-D3(BJ)": 3.32, "CCSD(T)": 3.36}, {"member": "e⁻ + Sc(NEtMe)2(OH) → Sc(NEtMe)(OH) + NEtMe⁻ (X = NEtMe, ethylmethylamido)", "note": "Sc(NEtMe)(OH) has 1 further Sc–C contact at a bonding distance (2.82 Å).", "ωB97M-V": 3.14, "PBE0-D3(BJ)": 3.05, "r²SCAN-D4": 2.96, "B2GP-PLYP-D3(BJ)": 3.21}, {"member": "e⁻ + Sc(OH)(OEt)2 → Sc(OH)(OEt) + OEt⁻ (X = OEt, ethoxo)", "ωB97M-V": 3.28, "PBE0-D3(BJ)": 3.19, "r²SCAN-D4": 3.18, "B2GP-PLYP-D3(BJ)": 3.33, "CCSD(T)": 3.4}, {"member": "e⁻ + Sc(OH)(OiPr)2 → Sc(OH)(OiPr) + OiPr⁻ (X = OiPr, isopropoxo)", "ωB97M-V": 3.23, "PBE0-D3(BJ)": 3.15, "r²SCAN-D4": 3.12, "B2GP-PLYP-D3(BJ)": 3.28}], "agreement": {"margin": 0.05, "all methods": {"on_each_member's_sign": {"agree": 8, "disagree": 0}, "on_each_pair's_order": {"agree": 22, "disagree": 1, "too_close_to_tell": 5}}, "PBE0-D3(BJ) against ωB97M-V": {"on_each_member's_sign": {"agree": 8, "disagree": 0}, "on_each_pair's_order": {"agree": 24, "disagree": 0, "too_close_to_tell": 4}, "mean_difference": -0.0338, "mean_absolute_difference_as_percent_of_the_mean_size": 2.1, "mean_absolute_difference_in_changes_between_members_as_percent_of_their_mean_size": 8.9}, "r²SCAN-D4 against ωB97M-V": {"on_each_member's_sign": {"agree": 8, "disagree": 0}, "on_each_pair's_order": {"agree": 22, "disagree": 1, "too_close_to_tell": 5}, "mean_difference": -0.0688, "mean_absolute_difference_as_percent_of_the_mean_size": 3.7, "mean_absolute_difference_in_changes_between_members_as_percent_of_their_mean_size": 12.9}, "B2GP-PLYP-D3(BJ) against ωB97M-V": {"on_each_member's_sign": {"agree": 8, "disagree": 0}, "on_each_pair's_order": {"agree": 25, "disagree": 0, "too_close_to_tell": 3}, "mean_difference": 0.0937, "mean_absolute_difference_as_percent_of_the_mean_size": 3.4, "mean_absolute_difference_in_changes_between_members_as_percent_of_their_mean_size": 9.7}, "CCSD(T) against ωB97M-V": {"on_each_member's_sign": {"agree": 6, "disagree": 0}, "on_each_pair's_order": {"agree": 14, "disagree": 0, "too_close_to_tell": 1}, "mean_difference": 0.113, "mean_absolute_difference_as_percent_of_the_mean_size": 4.4, "mean_absolute_difference_in_changes_between_members_as_percent_of_their_mean_size": 4.5}}}, {"quantity": "the threshold at 0 K of dissociative ionisation, in eV", "methods_and_checks": ["A threshold is the least energy that an electron has to bring for the parts at rest, with no barrier or resonance calculated, and a negative one means that the step gives out energy. Single points in PySCF, in a triple-zeta basis with diffuse functions (quadruple zeta for CCSD(T)), on ωB97X-D3(BJ) structures, with a shared spin–orbit shift and, unless the value is vertical, zero-point energy. A member may never have been made. Each ion has the lowest form that any start reached. Other isomers weren't searched for, and may lie lower. The check that follows covers only the members that are marked as within it. On 16 measured thresholds of dissociative ionisation (of halomethanes, three hydrides and three carbonyls), ωB97M-V is off by a mean of 0.25 eV (2.1%), which passes the limit of 3% that was set beforehand, as do its trends."], "members": [{"member": "e⁻ + ScH2(OH) → ScH(OH)⁺ + H + 2 e⁻ (X = H)", "ωB97M-V": 9.36, "PBE0-D3(BJ)": 9.21, "r²SCAN-D4": 9.21, "B2GP-PLYP-D3(BJ)": 9.34, "CCSD(T)": 9.48}, {"member": "e⁻ + ScMe2(OH) → ScMe(OH)⁺ + CH3 + 2 e⁻ (X = Me)", "ωB97M-V": 8.95, "PBE0-D3(BJ)": 8.82, "r²SCAN-D4": 8.63, "B2GP-PLYP-D3(BJ)": 8.95, "CCSD(T)": 9.1}, {"member": "e⁻ + ScEt2(OH) → ScEt(OH)⁺ + C2H5 + 2 e⁻ (X = Et)", "note": "ScEt2(OH) has 2 further Sc–C contacts at a bonding distance (2.58 Å) and 2 further Sc–H contacts at a bonding distance (2.21 Å).", "ωB97M-V": 8.4, "PBE0-D3(BJ)": 8.29, "r²SCAN-D4": 8.16, "B2GP-PLYP-D3(BJ)": 8.43, "CCSD(T)": 8.58}, {"member": "e⁻ + ScI2(OH) → ScI(OH)⁺ + I + 2 e⁻ (X = I)", "ωB97M-V": 10.17, "PBE0-D3(BJ)": 10.23, "r²SCAN-D4": 10.2, "B2GP-PLYP-D3(BJ)": 10.36, "CCSD(T)": 10.32}, {"member": "e⁻ + Sc(NMe2)2(OH) → Sc(NMe2)(OH)⁺ + NMe2 + 2 e⁻ (X = NMe2, dimethylamido)", "ωB97M-V": 9.25, "PBE0-D3(BJ)": 9.12, "r²SCAN-D4": 8.97, "B2GP-PLYP-D3(BJ)": 9.35, "CCSD(T)": 9.49}, {"member": "e⁻ + Sc(NEtMe)2(OH) → Sc(NEtMe)(OH)⁺ + NEtMe + 2 e⁻ (X = NEtMe, ethylmethylamido)", "ωB97M-V": 8.95, "PBE0-D3(BJ)": 8.81, "r²SCAN-D4": 8.69, "B2GP-PLYP-D3(BJ)": 9.02}, {"member": "e⁻ + Sc(OH)(OEt)2 → Sc(OH)(OEt)⁺ + OEt + 2 e⁻ (X = OEt, ethoxo)", "note": "OEt keeps 1 imaginary mode, of up to 64i cm⁻¹, which pushing the atoms that way didn't remove.", "ωB97M-V": 10.58, "PBE0-D3(BJ)": 10.43, "r²SCAN-D4": 10.35, "B2GP-PLYP-D3(BJ)": 10.74, "CCSD(T)": 10.89}, {"member": "e⁻ + Sc(OH)(OiPr)2 → Sc(OH)(OiPr)⁺ + OiPr + 2 e⁻ (X = OiPr, isopropoxo)", "ωB97M-V": 10.66, "PBE0-D3(BJ)": 10.5, "r²SCAN-D4": 10.42, "B2GP-PLYP-D3(BJ)": 10.81}], "agreement": {"margin": 0.05, "all methods": {"on_each_member's_sign": {"agree": 8, "disagree": 0}, "on_each_pair's_order": {"agree": 26, "disagree": 0, "too_close_to_tell": 2}}, "PBE0-D3(BJ) against ωB97M-V": {"on_each_member's_sign": {"agree": 8, "disagree": 0}, "on_each_pair's_order": {"agree": 27, "disagree": 0, "too_close_to_tell": 1}, "mean_difference": -0.114, "mean_absolute_difference_as_percent_of_the_mean_size": 1.3, "mean_absolute_difference_in_changes_between_members_as_percent_of_their_mean_size": 6.5}, "r²SCAN-D4 against ωB97M-V": {"on_each_member's_sign": {"agree": 8, "disagree": 0}, "on_each_pair's_order": {"agree": 27, "disagree": 0, "too_close_to_tell": 1}, "mean_difference": -0.211, "mean_absolute_difference_as_percent_of_the_mean_size": 2.3, "mean_absolute_difference_in_changes_between_members_as_percent_of_their_mean_size": 11.5}, "B2GP-PLYP-D3(BJ) against ωB97M-V": {"on_each_member's_sign": {"agree": 8, "disagree": 0}, "on_each_pair's_order": {"agree": 26, "disagree": 0, "too_close_to_tell": 2}, "mean_difference": 0.085, "mean_absolute_difference_as_percent_of_the_mean_size": 0.9, "mean_absolute_difference_in_changes_between_members_as_percent_of_their_mean_size": 9.6}, "CCSD(T) against ωB97M-V": {"on_each_member's_sign": {"agree": 6, "disagree": 0}, "on_each_pair's_order": {"agree": 14, "disagree": 0, "too_close_to_tell": 1}, "mean_difference": 0.192, "mean_absolute_difference_as_percent_of_the_mean_size": 2.0, "mean_absolute_difference_in_changes_between_members_as_percent_of_their_mean_size": 8.5}}}, {"quantity": "the threshold at 0 K of dissociative attachment, with the electron on what remains, in eV", "methods_and_checks": ["A threshold is the least energy that an electron has to bring for the parts at rest, with no barrier or resonance calculated, and a negative one means that the step gives out energy. Single points in PySCF, in a triple-zeta basis with diffuse functions (quadruple zeta for CCSD(T)), on ωB97X-D3(BJ) structures, with a shared spin–orbit shift and, unless the value is vertical, zero-point energy. A member may never have been made. Each ion has the lowest form that any start reached. Other isomers weren't searched for, and may lie lower. Thresholds of attachment aren't checked against measurements."], "members": [{"member": "e⁻ + ScH2(OH) → ScH(OH)⁻ + H (X = H)", "note": "In the reference determinant of CCSD(T), ScH(OH)⁻ is a mixture of spins (⟨S²⟩ is 0.56, against 0.00 for a pure singlet), which makes CCSD(T) less sure.", "ωB97M-V": 2.49, "PBE0-D3(BJ)": 2.27, "r²SCAN-D4": 2.28, "B2GP-PLYP-D3(BJ)": 2.39, "CCSD(T)": 2.39}, {"member": "e⁻ + ScMe2(OH) → ScMe(OH)⁻ + CH3 (X = Me)", "ωB97M-V": 2.28, "PBE0-D3(BJ)": 2.21, "r²SCAN-D4": 2.04, "B2GP-PLYP-D3(BJ)": 2.19, "CCSD(T)": 2.11}, {"member": "e⁻ + ScEt2(OH) → ScEt(OH)⁻ + C2H5 (X = Et)", "note": "ScEt2(OH) has 2 further Sc–C contacts at a bonding distance (2.58 Å) and 2 further Sc–H contacts at a bonding distance (2.21 Å).", "ωB97M-V": 2.13, "PBE0-D3(BJ)": 2.06, "r²SCAN-D4": 2.1, "B2GP-PLYP-D3(BJ)": 2.07, "CCSD(T)": 2.02}, {"member": "e⁻ + ScI2(OH) → ScI(OH)⁻ + I (X = I)", "ωB97M-V": 2.47, "PBE0-D3(BJ)": 2.8, "r²SCAN-D4": 2.83, "B2GP-PLYP-D3(BJ)": 2.75, "CCSD(T)": 2.56}, {"member": "e⁻ + Sc(NMe2)2(OH) → Sc(NMe2)(OH)⁻ + NMe2 (X = NMe2, dimethylamido)", "ωB97M-V": 3.08, "PBE0-D3(BJ)": 3.01, "r²SCAN-D4": 3.02, "B2GP-PLYP-D3(BJ)": 3.15, "CCSD(T)": 3.05}, {"member": "e⁻ + Sc(NEtMe)2(OH) → Sc(NEtMe)(OH)⁻ (rearranged) + NEtMe (X = NEtMe, ethylmethylamido)", "note": "Sc(NEtMe)(OH)⁻ has 1 stretched or broken Sc–C bond (4.10 Å). So this value isn't comparable with an intact ion's.", "ωB97M-V": 3.07, "PBE0-D3(BJ)": 3.0, "r²SCAN-D4": 3.01, "B2GP-PLYP-D3(BJ)": 3.16}, {"member": "e⁻ + Sc(OH)(OEt)2 → Sc(OH)(OEt)⁻ + OEt (X = OEt, ethoxo)", "note": "OEt keeps 1 imaginary mode, of up to 64i cm⁻¹, which pushing the atoms that way didn't remove.", "ωB97M-V": 4.18, "PBE0-D3(BJ)": 4.1, "r²SCAN-D4": 4.2, "B2GP-PLYP-D3(BJ)": 4.31, "CCSD(T)": 4.24}, {"member": "e⁻ + Sc(OH)(OiPr)2 → Sc(OH)(OiPr)⁻ + OiPr (X = OiPr, isopropoxo)", "ωB97M-V": 4.28, "PBE0-D3(BJ)": 4.21, "r²SCAN-D4": 4.3, "B2GP-PLYP-D3(BJ)": 4.42}], "agreement": {"margin": 0.05, "all methods": {"on_each_member's_sign": {"agree": 8, "disagree": 0}, "on_each_pair's_order": {"agree": 25, "disagree": 1, "too_close_to_tell": 2}}, "PBE0-D3(BJ) against ωB97M-V": {"on_each_member's_sign": {"agree": 8, "disagree": 0}, "on_each_pair's_order": {"agree": 26, "disagree": 0, "too_close_to_tell": 2}, "mean_difference": -0.04, "mean_absolute_difference_as_percent_of_the_mean_size": 4.1, "mean_absolute_difference_in_changes_between_members_as_percent_of_their_mean_size": 14.5}, "r²SCAN-D4 against ωB97M-V": {"on_each_member's_sign": {"agree": 8, "disagree": 0}, "on_each_pair's_order": {"agree": 25, "disagree": 1, "too_close_to_tell": 2}, "mean_difference": -0.025, "mean_absolute_difference_as_percent_of_the_mean_size": 4.2, "mean_absolute_difference_in_changes_between_members_as_percent_of_their_mean_size": 20.8}, "B2GP-PLYP-D3(BJ) against ωB97M-V": {"on_each_member's_sign": {"agree": 8, "disagree": 0}, "on_each_pair's_order": {"agree": 26, "disagree": 0, "too_close_to_tell": 2}, "mean_difference": 0.0575, "mean_absolute_difference_as_percent_of_the_mean_size": 4.0, "mean_absolute_difference_in_changes_between_members_as_percent_of_their_mean_size": 16.3}, "CCSD(T) against ωB97M-V": {"on_each_member's_sign": {"agree": 6, "disagree": 0}, "on_each_pair's_order": {"agree": 14, "disagree": 0, "too_close_to_tell": 1}, "mean_difference": -0.0433, "mean_absolute_difference_as_percent_of_the_mean_size": 3.4, "mean_absolute_difference_in_changes_between_members_as_percent_of_their_mean_size": 14.8}}}]}